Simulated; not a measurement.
{"material": "amorphous Co₇₃B₂₂Sc₅", "nominal_atomic_percent": {"B": 22.0, "Co": 73.0, "Sc": 5.0}, "how_its_cells_were_made": "The learned potential PET-OMat-S 1.0 cooled 4 melts of about 100 atoms (starting temperature 2400 to 2600 K) at 67 to 72 K/ps, with its pressure corrected to DFT's, to 45% of their starting temperature, and then to 300 K in a few ps. VASP, in r²SCAN at one k-point, with collinear spin from a ferromagnetic start, then relaxed each glass's atoms and volume at 0 K. So fast a quench leaves more disorder than a real glass has, and the composition may really crystallise or unmix.", "cell": "Number 4 of 4. One cell's values scatter about the glass's.", "atoms_in_the_cell": {"B": 22, "Co": 73, "Sc": 5}, "structure": {"method": "A learned potential's quench, relaxed in r²SCAN by VASP.", "cubic_cell_side_angstrom": 10.032, "positions_angstrom": {"B": [[5.71, 8.43, 5.37], [3.02, 9.44, 6.2], [8.22, 9.39, 4.07], [1.75, 5.98, 1.08], [6.4, 5.55, 4.53], [9.17, 6.23, 3.75], [6.52, 6.27, 8.65], [2.43, 3.47, 6.45], [3.16, 5.42, 3.91], [9.18, 2.34, 5.01], [4.38, 0.81, 3.56], [8.92, 7.36, 0.05], [7.83, 1.59, 1.42], [4.01, 2.71, 6.23], [2.53, 3.12, 9.22], [7.53, 2.44, 7.79], [5.34, 3.29, 1.27], [8.93, 9.01, 0.7], [3.86, 7.4, 8.55], [9.57, 8.99, 6.9], [4.82, 0.65, 8.54], [5.9, 4.98, 1.32]], "Co": [[6.95, 4.53, 7.36], [6.39, 6.71, 6.33], [2.47, 7.28, 4.66], [5.16, 4.51, 3.18], [1.22, 4.17, 0.24], [3.96, 9.11, 4.42], [6.88, 8.1, 0.37], [1.3, 0.12, 7.01], [6.34, 0.03, 4.29], [8.25, 8.87, 8.64], [7.45, 3.53, 1.71], [6.01, 0.25, 0.29], [9.29, 3.85, 3.46], [7.53, 5.43, 2.9], [1.52, 9.3, 4.72], [0.58, 7.92, 1.14], [4.15, 7.77, 6.46], [4.76, 6.7, 4.36], [6.0, 1.68, 2.39], [7.34, 1.56, 5.9], [6.82, 0.52, 8.11], [9.56, 7.78, 5.09], [7.54, 5.83, 0.32], [3.01, 1.62, 7.72], [7.6, 9.72, 2.07], [5.3, 8.99, 2.53], [5.21, 4.43, 5.75], [3.43, 9.27, 8.15], [5.07, 0.17, 6.45], [2.13, 2.25, 1.07], [5.82, 8.27, 8.22], [2.43, 8.94, 2.39], [3.4, 6.68, 2.22], [2.78, 5.63, 9.08], [9.5, 0.31, 5.29], [5.89, 6.83, 2.19], [2.41, 7.72, 9.95], [5.23, 2.19, 4.74], [1.83, 4.49, 2.58], [3.66, 4.47, 0.93], [0.85, 2.28, 6.27], [2.44, 0.27, 9.86], [4.29, 2.21, 9.81], [0.45, 9.12, 8.98], [9.97, 9.28, 3.03], [8.33, 1.52, 3.42], [4.82, 5.88, 7.73], [3.85, 0.59, 1.61], [4.96, 6.44, 0.04], [3.78, 2.64, 2.6], [8.89, 3.52, 6.6], [5.69, 4.29, 9.41], [3.77, 3.89, 7.9], [5.53, 2.41, 7.52], [7.17, 7.58, 4.2], [6.73, 2.32, 9.77], [4.41, 8.66, 0.37], [7.16, 3.46, 4.41], [9.77, 2.62, 1.42], [3.13, 5.5, 6.14], [1.2, 4.29, 7.83], [9.66, 5.36, 1.62], [0.81, 1.84, 9.01], [0.55, 0.38, 1.15], [8.22, 5.43, 5.3], [0.4, 6.24, 9.47], [3.12, 3.58, 4.58], [8.5, 7.46, 2.18], [9.1, 1.04, 7.55], [0.95, 6.77, 3.08], [3.01, 1.2, 5.27], [7.59, 9.05, 6.23], [8.66, 0.82, 9.89]], "Sc": [[1.17, 1.78, 3.52], [8.74, 6.62, 7.55], [8.89, 3.81, 9.29], [0.83, 4.98, 5.18], [1.61, 7.42, 7.22]]}}, "density": {"method": "The volume that VASP's r²SCAN gave after the learned potential's quench.", "known_error": "Against 31 measured amorphous metals it was 3% high on average, and its root-mean-square error in a change was 9%.", "g_per_cm3": 7.84}}